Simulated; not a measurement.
{"material": "Pm-3n W(100) on Fd-3m YNi₂(100)", "family": "joints between two conductors", "design": {"substrate": "YNi2", "film": "W Pm-3n", "fit": 1}, "method": "One abrupt interface between two stoichiometric slabs in vacuum, at 0 K, with the film strained to the substrate. Indices are on the axes of each space group's standard setting. Each crystal was relaxed beforehand in r²SCAN+rVV10 in VASP. The learned potential PET-MAD ranked its faces and endings, and with D3 chose the arrangement, and but for magnetic metals and some other magnets set the film's thinning and inner displacements and each slab's far face, which DFT holds as they are. r²SCAN+rVV10 in our DFT code (PAW, 480 eV, dipole correction) relaxed up to 6 Å on each side of the interface, and the same atoms of each slab alone, for up to three pairs of endings. The values are those of the pair with the highest work of separation less the cost of its two cuts, which is the potential's less what the bare slabs gain in DFT.", "check_against_measurements": {"summary": "The works were compared with published values for 30 pairs. The 6 pairs of solid elements, whose values rest on estimated surface energies, were 0.27 J/m² off (root mean square), but the 24 of a metal on a carbide, nitride or boride, mostly measured as liquid drops and then raised by 28% (the median by which the solid metals' calculated surface energies exceed their liquids' measured surface tensions), were 1.3 J/m² too high on average, and their differences hardly beat predicting none (1.15 against 1.26 J/m²). The work functions of 41 faces, nearly all of elements, were 0.31 eV off, and 0.11 eV too low on average. Works between other compounds, and the distance, are unchecked. About a fifth of the library was added after this comparison: most of its magnets, ordered alloys and semimetals, every crystal of over 24 atoms, and those with Pr, Nd or a noble gas.", "properties": {"work of separation": {"bar": "missed, with an error in a change of 1.18 J/m², against a bar of 0.45 and 1.44 for predicting no change", "least_change_taken_as_resolved": "1.45 J/m²"}, "contact potential": {"bar": "missed, with an error in a change of 0.41 eV, against a bar of 0.30 and 0.82 for predicting no change", "least_change_taken_as_resolved": "0.45 eV"}}}, "warnings": ["Nothing tests how far the two crystals would react in time, or whether this interface could be grown. Other faces, endings or oxygen contents can give very different values."], "substrate": {"formula": "YNi2", "space_group": "Fd-3m", "lattice_lengths_A": [7.101, 7.101, 7.101], "face": "(100)", "cells_in_the_ending": 1, "outer_planes_before_relaxing": "Ni₂, Y at 0.9 Å, Ni₂ at 1.8 Å, Y at 2.7 Å", "on_the_relaxed_bare_face": "each element's outermost atom lies at a depth of 0.0 Å for Ni and 0.3 Å for Y", "bare_work_function_eV": 3.99}, "film": {"formula": "W", "space_group": "Pm-3n", "lattice_lengths_A": [5.037, 5.037, 5.037], "face": "(100)", "cells_in_the_ending": 1, "outer_planes_before_relaxing": "W, W₃ at 1.3 Å, W at 2.5 Å", "note": "The lattice lengths are the unstrained crystal's, and the bare levels the strained film's.", "bare_work_function_eV": 4.4}, "fit": "1 cell of W(100) on 1 of YNi₂(100), with [010] along [011], in 25.2 Å² and 41 atoms; the film is strained by −0.3% and −0.3% in the plane and +0.3% along its normal", "values": {"work_of_separation_J_per_m2": 5.05, "shortest_distance_across_A": 2.44, "contact_potential_eV": 0.41}, "standard_errors": {"work_of_separation_J_per_m2": 0.01, "contact_potential_eV": 0.37, "shortest_distance_across_A": 0.01}, "definitions": {"work_of_separation_J_per_m2": "The energy to part the interface into two relaxed slabs, with the film still strained.", "shortest_distance_across_A": "The shortest distance between an atom of the substrate and one of the film.", "contact_potential_eV": "The film's work function less the substrate's, on the bare faces that join.", "standard_errors": "Rough allowances for tied endings, a field in a slab, charge in r²SCAN's bands or a semimetal's gap on the k-mesh. They aren't statistical, and leave out the method's own error."}, "search": ["the learned potential PET-MAD, with D3's dispersion, relaxed 64 placings of 4 pairs of endings, and has a work of separation of 5.45 J/m² for this one", "YNi₂ ends, before relaxing and in one cell of its face, in Ni₂, Y at 0.9 Å, Ni₂ at 1.8 Å, Y at 2.7 Å", "W ends, before relaxing and in one cell of its face, in W, W₃ at 1.3 Å, W at 2.5 Å"], "other_endings": ["in the same DFT with W ending in W₃, W at 1.3 Å, W₃ at 2.5 Å, which ranks 0.06 J/m² behind: contact potential +1.15 eV and work of separation 5.02 J/m², with a bare work function of 5.15 eV for W and W–Ni nearest across (its joined cell's furthest atom, of Y, moved 0.57 Å)", "in the same DFT with YNi₂ ending in Y, Ni₂ at 0.9 Å, Y at 1.8 Å, Ni₂ at 2.7 Å and W ending in W₃, W at 1.3 Å, W₃ at 2.5 Å, which ranks 0.23 J/m² behind: contact potential +2.23 eV and work of separation 4.82 J/m², with a bare work function of 2.91 eV for YNi₂, a bare work function of 5.15 eV for W and W–Ni nearest across (its joined cell's furthest atom, of Y, moved 0.25 Å)", "another pair of endings ties with the first, in this ranking or in the potential's alone, so its values could have come first"], "bonding": "shortest distance across 2.44 Å (W–Ni, the film's atom first); contacts within 1.17 times their covalent radii and 0.7 Å of both atoms' shortest: W–Ni 47.6 per nm² at 2.44–2.93 Å, W–Y 15.9 per nm² at 3.01–3.20 Å", "structure": {"cell_A": [[5.021, 0.0, 0.0], [0.0, 5.021, 0.0], [0.0, 0.0, 38.4]], "symbols": "Y Ni Ni Y Ni Ni Y Ni Ni Y Ni Ni Y Ni Ni Y Ni Ni Y Ni Ni W W W W W W W W W W W W W W W W W W W W", "substrate_atoms": 21, "positions_from_the_learned_potential_A": [[0.01, 2.5, 7.41], [2.51, 1.23, 8.45], [2.51, 3.78, 8.45], [0.0, 5.01, 9.3], [1.23, 2.51, 10.09], [3.79, 2.51, 10.09], [2.51, 0.0, 11.04], [0.0, 3.76, 11.89], [0.0, 1.26, 11.9], [2.51, 2.51, 12.78], [3.77, -0.0, 13.66], [1.26, -0.0, 13.66], [0.0, 2.51, 14.55], [2.51, 1.27, 15.42], [2.51, 3.76, 15.42], [0.0, 0.0, 16.3], [1.29, 2.51, 17.22], [3.74, 2.52, 17.22], [2.51, 0.0, 18.1], [0.0, 3.76, 18.94], [0.0, 1.27, 18.94], [5.02, 2.52, 30.99], [1.25, 0.01, 30.87], [3.76, 0.01, 30.86], [2.5, 2.52, 30.0], [2.51, 0.01, 28.52], [5.01, 1.27, 28.53], [5.02, 3.77, 28.53], [2.5, 2.52, 27.35], [5.02, 2.52, 26.05], [1.25, 0.01, 26.05], [3.76, 0.01, 26.05], [2.51, 2.52, 24.79], [2.51, 0.01, 23.53], [5.02, 1.26, 23.54], [5.02, 3.77, 23.54], [2.51, 2.52, 22.25], [5.02, 2.52, 21.05], [1.26, 0.01, 21.02], [3.76, 0.01, 21.02], [2.5, 2.51, 19.72]], "relaxed_positions_A": [[0.01, 2.5, 7.41], [2.51, 1.23, 8.45], [2.51, 3.78, 8.45], [0.0, 5.01, 9.3], [1.23, 2.51, 10.09], [3.79, 2.51, 10.09], [2.51, 0.0, 11.04], [0.0, 3.76, 11.89], [0.0, 1.26, 11.9], [2.51, 2.51, 12.78], [3.77, 0.0, 13.66], [1.26, 0.0, 13.66], [0.0, 2.51, 14.55], [2.51, 1.26, 15.43], [2.51, 3.76, 15.43], [0.0, 0.0, 16.31], [1.28, 2.51, 17.22], [3.74, 2.51, 17.22], [2.51, 0.0, 18.12], [-0.0, 3.75, 18.94], [-0.0, 1.28, 18.94], [5.02, 2.52, 31.04], [1.25, 0.01, 30.92], [3.76, 0.01, 30.91], [2.5, 2.52, 30.05], [2.51, 0.01, 28.57], [5.02, 1.27, 28.58], [5.02, 3.76, 28.58], [2.51, 2.51, 27.4], [5.02, 2.51, 26.1], [1.25, 0.0, 26.1], [3.76, 0.0, 26.1], [2.51, 2.51, 24.85], [2.51, 0.0, 23.59], [5.02, 1.26, 23.57], [5.02, 3.76, 23.57], [2.51, 2.51, 22.29], [5.02, 2.51, 21.05], [1.26, 0.0, 21.07], [3.75, 0.0, 21.07], [2.5, 2.51, 19.79]], "largest_force_eV_per_A": 0.02}, "run_times": ["structure search with the learned potential PET-MAD and D3 (41 atoms): 132 s on 16 vCPUs (AMD EPYC).", "r²SCAN+rVV10 relaxation of a slab in our DFT code, 7 runs (20 to 41 atoms): 39 to 110 s each on 16 vCPUs (AMD EPYC, Intel Xeon).", "r²SCAN+rVV10 single point of a slab in our DFT code, 7 runs (20 to 41 atoms): 15 to 65 s each on 16 vCPUs (AMD EPYC, Intel Xeon)."]}